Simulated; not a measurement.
{"formula": "K2TlCdCl5", "space_group": "Immm", "property": "refractive index and optical absorption", "method": {"name": "r²SCAN with spin–orbit coupling, by independent particles, with the shift that would give HSE06's gap without the coupling, and without excitons, local fields or phonons", "program": "dft", "known_error": "In our tests it missed 15 measured gaps of compounds of Tl, Pb or Bi by 0.4 eV on average, mostly too low, and eight refractive indices were 4% too high."}, "notes": ["Each transition is smeared by 0.1 eV, which limits how well an onset is placed.", "In our tests on five halides of Tl or Pb, HSE06's gap with the coupling was 0.4 to 1.0 eV narrower than the measured one.", "The remaining notes are on the crystal's structure and ground state.", "Without spin–orbit coupling, the gap in r²SCAN+rVV10 of a halide of Tl or Pb is typically about 10% too narrow.", "With spin–orbit coupling a gap in r²SCAN+rVV10 is usually too narrow, so it needn't be nearer the real one than the gap without."], "values": {"refractive_index_at_long_wavelengths": 1.73, "electronic_permittivity": 3.0, "refractive_index_at_589_nm": 1.77, "refractive_index_at_589_nm_by_polarisation": {"along a": 1.78, "along b": 1.77, "along c": 1.75}, "birefringence_at_long_wavelengths": 0.029, "birefringence_at_589_nm": 0.034, "abbe_number": 31, "onset_of_direct_absorption_at_1_per_μm_eV": 4.9, "onset_above_band_gap_eV": 0.12, "onset_of_direct_absorption_at_10_per_μm_eV": 5.31, "direct_absorption_at_589_nm_per_μm": 0, "efficiency_of_an_ideal_solar_cell_0.5_μm_thick_by_direct_absorption_percent": 0.0}, "structure": {"cell": {"a": 5.004, "b": 7.23, "c": 14.8}, "sites": [["K", "4i", 0, 0, 0.2948], ["Tl", "2b", 0, 0.5, 0.5], ["Cd", "2d", 0.5, 0, 0.5], ["Cl", "2c", 0.5, 0.5, 0], ["Cl", "8l", 0, 0.2477, 0.1278]], "relaxed_in": "r²SCAN+rVV10", "starting_structure": "a calculated one from the Alexandria database"}, "ground_state": {"method": "r²SCAN+rVV10", "program": "dft", "energy_above_hull_meV_per_atom": 57, "magnetic_order": "none"}, "notes_on_the_results": {"notes": ["Every transition is moved up by 0.76 eV, which without the coupling would make the least direct gap 5.18 eV, as in HSE06. The coupling narrows r²SCAN's least direct gap by 0.33 eV, to 4.10 eV, which the shift makes 4.85 eV. It narrows r²SCAN's band gap by 0.41 eV, and the same change turns the 5.18 eV in HSE06 into 4.77 eV.", "Some polarisation reaches 1 per μm at 4.85 eV, and at 5.17 eV all of them do, a spread of 0.32 eV. By axis, it is first reached at 5.17 eV along a, 4.85 eV along b and 5.16 eV along c.", "Up to 12 eV, the mean ε₂, smoothed by 0.1 eV, has peaks of 2.4 at 6.0 eV, 3.7 at 7.2 eV, 2.7 at 8.7 eV and 3.7 at 9.4 eV.", "Without the coupling, by the same functional and shift, absorption would reach 1 per μm at 5.23 eV, which is 0.05 eV above its band gap of 5.18 eV; the spread between polarisations would be 0.69 eV; the index at 589 nm would be 1.76; the Abbe number would be 33.1; a film's efficiency would be 0.0%."]}, "run_times": {"this_property": ["r²SCAN single point, 2 runs (9 atoms): 13 s (48 k-points) and 21 s (135 k-points) on 4 vCPUs (Intel Xeon).", "r²SCAN single point with band energies, 3 runs (9 atoms, 48 k-points): from 4 s (bands at 12 k-points) to 23 s (bands at 44 k-points) on 4 vCPUs, summing to 41 s.", "HSE06 single point with band energies (9 atoms, 32 k-points, bands at 3 k-points): 18 s on 16 vCPUs (Intel Xeon).", "r²SCAN+SOC single point with band energies (9 atoms, 48 k-points, with a search for the band edges over many further k-points): 12 s on 16 vCPUs (Intel Xeon).", "r²SCAN+SOC single point with independent-particle optics (9 atoms, 48 k-points, 3,072-point k-mesh for the optics, 182 bands): 9.2 min on 16 vCPUs (Intel Xeon).", "r²SCAN single point with independent-particle optics (9 atoms, 48 k-points, 3,072-point k-mesh for the optics, 91 bands): 61 s on 16 vCPUs (Intel Xeon).", "r²SCAN single point with independent-particle optics (9 atoms, 64 k-points, 32-point k-mesh for the optics, 91 bands, k·p interpolation between the k-points): 61 s on 4 vCPUs (Intel Xeon).", "Together these used 3.0 vCPU-hours."]}}